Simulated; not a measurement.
{"formula": "Pr3TiSb5", "space_group": "P6_3/mcm", "property": "optical response and colour of a metal", "method": {"name": "r²SCAN+rVV10", "program": "our DFT code", "known_error": "In our tests on 21 metals, its reflectance near 633 nm missed the measured one by 4 percentage points in the median, but by 19 to 28 in copper, TiN and AuAl₂, and in an earlier test by 38 in VN."}, "notes": ["The spectrum is that of independent particles, without local fields or spin–orbit coupling. The free electrons' damping isn't calculated, but taken as 0.1 eV. The transitions between bands are smeared by 0.1 eV, and their lifetimes, which would smooth peaks and dips, are left out.", "A reflectance is a flat surface's at normal incidence, and the colour is that of its mirror reflection in daylight. They and ε are means over polarisations. The film is free-standing and has that mean ε, and the sunlight is AM1.5G. The sphere is far smaller than the wavelength, and a value for a range is a mean over photon energy. The dip is the lowest clear local minimum from 390 to 750 nm, and its place is only rough.", "The 4f electrons of Pr are held in the core, so every transition from or to them is missing.", "The lowest plasmon is taken as the first energy at which ε₁ rises through zero with an ε₂ under 2, or under 5 if that zero is sharp. The strongest peak of energy loss can lie far higher. Over 8 eV ε₁ often grazes zero, so the plasmon can be many eV wide, and another zero could have counted. Its energy hasn't been tested against measurement.", "The remaining notes are on the crystal's structure and ground state.", "Pr is calculated as trivalent, with its 4f electrons held in the core, so their moment and levels are left out. Its PAW file is pslibrary's, regenerated with an added f projector that was set by agreement with VASP.", "The ground state's values with spin–orbit coupling are our DFT code's without it, plus the changes that VASP finds in r²SCAN, since our DFT code can't add it with our PAW files that hold 4f electrons in the core."], "values": {"unscreened_plasma_energy_of_free_electrons_eV": 3.3, "least_unscreened_plasma_energy_over_polarisations_eV": 2.15, "polarisation_of_plasmon_and_onset": "along c", "lowest_plasmon_eV": 14.94, "interband_onset_eV": null, "reflectance_percent": {"450 nm": 50, "550 nm": 49, "633 nm": 54, "650 nm": 53}, "permittivity_at_633_nm": {"ε1": 5.5, "ε2": 22}, "dip_in_reflectance": {"wavelength_nm": 520, "reflectance_percent": 47}, "interband_ε2": {"0.5 eV": 26, "0.75 eV": 29, "1 eV": 20, "1.25 eV": 18, "1.5 eV": 23, "2 eV": 22, "3 eV": 16, "5 eV": 11}, "colour_CIELAB": {"L*": 76, "a*": 5, "b*": 1, "C*": 5}, "sunlight_absorbed_by_an_opaque_piece_percent": 48, "daylight_through_a_10_nm_film_percent": 24, "width_of_hyperbolic_range_eV": 0.0, "absorption_of_a_small_sphere_in_water_um2_per_um3": {"400 to 700 nm": 13, "700 to 1350 nm": 4.5}, "mean_interband_ε2_from_800_to_2500_nm": 23}, "structure": {"cell": {"a": 9.49, "c": 6.231}, "sites": [["Pr", "6g", 0.3817, 0, 0.25], ["Ti", "2b", 0, 0, 0], ["Sb", "4d", "1/3", "2/3", 0], ["Sb", "6g", 0.7488, 0, 0.25]], "relaxed_in": "r²SCAN+rVV10", "starting_structure": "a measured one from the Crystallography Open Database"}, "ground_state": {"method": "r²SCAN+rVV10", "program": "our DFT code", "energy_above_hull_meV_per_atom": 25, "magnetic_order_without_4f_moments": "none"}, "notes_on_the_results": {"notes": ["The free electrons' plasma energy is 3.30 eV (2.2 across c and 4.8 along c). The plasmon is given for light polarised along c, where the crystal conducts best. That polarisation's ε₁ first rises through zero at 1.22 eV, but with an ε₂ of 22 that is too damped to count as a plasmon. The lowest zero that is sharp, or has little loss, is the plasmon at 14.94 eV.", "Up to 8 eV, the mean ε₂ of the transitions between bands has a local peak of 23 at 1.5 eV. For light polarised along c, the ε₂ of the transitions between bands is already over 1 at 0.3 eV, the lowest energy that is looked at, so no onset is given. A clear window, in which it stays under 1 just above the plasmon, is looked for only where the plasmon lies under 5 eV.", "At 633 nm, by axis, ε is 11 + 23i across c and −4.6 + 22i along c. Depending on the polarisation, it reflects 51% across c and 59% along c, a contrast of 8 points.", "The absorption of a small sphere of it in water has no strong, clear peak between 0.5 and 5 eV, but rises to 51 μm² per μm³ by 5 eV. The sphere's plasmon needs ε₁ near −3.5 and a small ε₂.", "From 0.41 eV to 1.22 eV, ε₁ is negative for one polarisation and positive for another, and that is the widest of several such stretches. But to count as hyperbolic it has to be larger in size than ε₂ in both, and no such range is 0.05 eV wide. Within that stretch it comes nearest at 0.92 eV, where ε is 12 + 18i across c and −16 + 33i along c."]}, "run_times": {"this_property": ["Our DFT code, r²SCAN+rVV10 single point with independent-particle optics (18 atoms, 175 k-points, 295 bands, k·p interpolation between the k-points): 90 s on 16 vCPUs (AMD EPYC)."]}}